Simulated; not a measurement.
{"formula": "MgCd2O3", "space_group": "Cmc2_1", "property": "elastic stiffness", "method": {"name": "r²SCAN, from the stresses under strains of about 1% with the atoms relaxed, at 0 K", "program": "dft", "known_error": "In our tests of r²SCAN on semiconductors and insulators without moments, the bulk modulus was typically 6% from the measured one (167 crystals), and the shear modulus 4%, mostly too high (57)."}, "notes": ["The constants are the independent ones, in Voigt's notation, with x along a and y in the plane of a and b.", "The first three moduli are a polycrystal's, as Hill's means of Reuss's and Voigt's bounds, and they give the sound speeds and the Debye temperature. The hydrostatic bulk modulus is a single crystal's, in the limit of zero pressure. The minimum conductivity is Cahill's estimate of what vibrations alone would carry in the same solid fully disordered, at high temperature, and isn't the crystal's.", "An elastically stable crystal can still have unstable vibrations.", "The remaining notes are on the crystal's structure and ground state.", "The gap of an oxide of Zn, Cd, In or tetravalent Sn in r²SCAN is often half the real one."], "values": {"bulk_modulus_GPa": 111, "shear_modulus_GPa": 25.5, "young_modulus_GPa": 71.0, "poisson_ratio": 0.39, "elastically_stable": true, "elastic_constants_GPa": {"C11": 158, "C12": 107, "C13": 93.8, "C22": 157, "C23": 94.6, "C33": 117, "C44": 30.1, "C55": 29.2, "C66": 24.4}, "density_g_per_cm3": 5.64, "hydrostatic_bulk_modulus_GPa": 109, "bulk_modulus_bounds_GPa": [109, 114], "shear_modulus_bounds_GPa": [25.1, 25.9], "universal_anisotropy_index": 0.21, "bulk_over_shear_modulus": 4.36, "young_moduli_along_x_y_z_GPa": [71.1, 69.1, 50.2], "linear_compressibilities_along_x_y_z_per_TPa": [1.77, 1.71, 5.73], "longitudinal_sound_speed_km_per_s": 5.07, "transverse_sound_speed_km_per_s": 2.12, "mean_sound_speed_km_per_s": 2.4, "debye_temperature_K": 293, "minimum_lattice_thermal_conductivity_W_per_m_K": 0.87}, "structure": {"cell": {"a": 10.557, "b": 6.084, "c": 5.445}, "sites": [["Mg", "4a", 0, 0.1609, 0], ["Cd", "8b", 0.1628, 0.3277, 0.4904], ["O", "4a", 0, 0.1365, 0.3602], ["O", "8b", 0.1534, 0.3209, 0.9004]], "relaxed_in": "r²SCAN", "starting_structure": "a calculated one from the Alexandria database"}, "ground_state": {"method": "r²SCAN", "program": "dft", "energy_above_hull_meV_per_atom": 85, "magnetic_order": "none"}, "run_times": {"this_property": ["r²SCAN relaxation in a fixed cell for the elastic constants, 7 runs (12 atoms, 120 k-points): from 12 s (2 steps) to 70 s (4 steps) on 4 vCPUs, summing to 4.9 min."]}}